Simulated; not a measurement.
{"formula": "Y2BiIrO8", "space_group": "Cmmm", "property": "dielectric response", "method": {"name": "r²SCAN finite displacements for the vibrations and the Born charges, by forces and Berry phases, and HSE06 perturbation theory for the electronic permittivity, at 0 K, in its magnetic order", "program": "dft", "known_error": "In our tests of this method on magnetic insulators in which HSE06 gave a value, most of them with a U, the electronic permittivity was typically 5% from the measured one (12 crystals, whose mean errors reached 10%), and the static one typically 7% (15, many measured at room temperature, whose mean errors reached 21%), but no tested crystal had a moment on a 4d or 5d metal."}, "notes": ["Perturbation theory here doesn't take r²SCAN with spin, so the electronic permittivity is HSE06's, on the same structure.", "The indices and the reflectance, at normal incidence, hold well below the gap and above the vibrations, and the polarisability is by Clausius and Mossotti's relation. A single permittivity is a mean over directions, and the single index and the reflectance follow from the mean electronic permittivity. The principal indices are listed lowest first, and the birefringence is their spread.", "Tensors have x along a and y in the plane of a and b, and a Born tensor is that of the atom at its site's listed position, with a row for each direction of the field. An element's sites are numbered in the structure's order.", "The listed frequencies are harmonic, at Γ and transverse, with each degenerate set given once. Stability away from Γ wasn't calculated.", "The values leave out spin–orbit coupling.", "The remaining notes are on the crystal's structure and ground state.", "The magnetic orders were compared without spin–orbit coupling, which is strong on Ir, and can change which is lowest.", "r²SCAN can choose the wrong magnetic order, or give one to a crystal that really has none."], "caution": "Some of these results are doubtful; see the notes after them.", "values": {"static_permittivity": 18.2, "electronic_permittivity": 5.78, "ionic_permittivity": 12.5, "refractive_index": 2.41, "principal_refractive_indices": [1.985, 2.422, 2.747], "birefringence": 0.763, "reflectance_below_the_gap": 0.17, "electronic_polarisability_Å3_per_formula_unit": 24.1, "static_permittivity_tensor": [[22.8, 0, 0], [0, 15.0, 0], [0, 0, 16.9]], "electronic_permittivity_tensor": [[5.87, 0, 0], [0, 3.94, 0], [0, 0, 7.55]], "born_charges_e": [{"site": "Y", "mean": 4.65, "tensor": [[5.47, 0, 0], [0, 4.54, 0], [0, 0, 3.95]]}, {"site": "Bi", "mean": 4.77, "tensor": [[5.3, 0, 0], [0, 2.69, 0], [0, 0, 6.33]]}, {"site": "Ir", "mean": 4.1, "tensor": [[6.79, 0, 0], [0, 3.28, 0], [0, 0, 2.21]]}, {"site": "O1", "mean": -2.62, "tensor": [[-3.83, 0, 0], [0, -1.22, 0], [0, 0, -2.81]]}, {"site": "O2", "mean": -2.82, "tensor": [[-5.31, 0, 0], [0, -1.03, 0], [0, 0, -2.12]]}, {"site": "O3", "mean": -1.82, "tensor": [[-1.19, 0, 0], [0, -2.63, -0.63], [0, -1.13, -1.64]]}], "infrared_active_frequencies_cm-1": [107, 122, 160, 173, 193, 202, 219, 293, 338, 359, 386, 414, 511, 525, 556, 580, 642], "permittivity_that_each_adds": [0.84, 0.26, 1.37, 1.2, 0.95, 2.02, 1.07, 0.1, 0.4, 1.6, 0.02, 0.09, 1.51, 0.06, 0.58, 0.35, 0.04], "other_optical_frequencies_cm-1": [83, 92, 136, 217, 248, 283, 290, 352, 396, 407, 433, 436, 554, 588, 604, 757], "highest_polar_longitudinal_frequency_cm-1": 770}, "structure": {"cell": {"a": 6.93, "b": 7.125, "c": 6.652}, "sites": [["Y", "4k", 0, 0, 0.2552], ["Bi", "2b", 0.5, 0, 0], ["Ir", "2c", 0.5, 0, 0.5], ["O", "4g", 0.1991, 0, 0], ["O", "4h", 0.2258, 0, 0.5], ["O", "8n", 0, 0.3209, 0.2705]], "relaxed_in": "r²SCAN", "starting_structure": "a calculated one from the Alexandria database"}, "ground_state": {"method": "r²SCAN", "program": "dft", "energy_above_hull_meV_per_atom": 39, "magnetic_order": "antiferromagnetic"}, "notes_on_the_results": {"notes": ["Of the 12.5 that the ions add to the mean permittivity, 2.02 comes from the vibration at 202 cm⁻¹ (kinetic energy 61% Y, 23% Bi and 16% O), 1.60 from that at 359 cm⁻¹ (69% O and 20% Ir) and 1.51 from that at 511 cm⁻¹ (95% O). The lowest vibration that adds 0.1 or more is at 107 cm⁻¹ (58% Bi, 30% Ir and 12% O), and adds 0.84. The polar vibrations' mean frequency, weighted by what each adds and taken over inverse squares, is 201 cm⁻¹.", "The lowest optical vibration's kinetic energy is 80% Y and 20% O, and the highest one's 100% O.", "Where the gap without exact exchange is narrow or closed, as it is here, HSE06's electronic permittivity can be far off.", "The structure's symmetry forbids piezoelectricity.", "For comparison, the crystal was relaxed again and calculated wholly in PBEsol, with a U of 2.5 eV on Ir. Its volume there is 0.8% smaller. Its gap on the k-mesh is then 0.90 eV. That gives a mean electronic permittivity of 7.92 and a static one of 20.7, with the lowest vibration at 77 cm⁻¹. That relaxation, and any run in PBEsol with phonons or Berry phases, count in this record's times, but not in its values.", "The remaining notes are on the crystal's structure and ground state.", "Without a U, the gap in r²SCAN of a compound with moments on an open d shell can be several times too narrow."]}, "run_times": {"this_property": ["r²SCAN finite-difference Γ-point phonons with their ground state (24 atoms, 75 k-points, spin-polarised): 7.1 min on 16 vCPUs (Intel Xeon).", "r²SCAN single point with Berry-phase polarisation, 18 runs (24 atoms, 6×6×6 k-mesh, spin-polarised): 21 to 87 s each on 16 vCPUs, summing to 15 min.", "HSE06 single point (24 atoms, 32 k-points, spin-polarised): 65 s on 16 vCPUs (Intel Xeon).", "HSE06 DFPT permittivity and Born charges with their ground state (24 atoms, 32 k-points, further k-points of its own for the field's response, spin-polarised): 14 min on 32 vCPUs (Intel Xeon).", "PBEsol+U single point, 4 runs (24 atoms, spin-polarised): from 10 s (16 k-points, light settings) to 18 s (32 k-points) on 4 vCPUs (AMD EPYC), summing to 52 s.", "PBEsol+U single point (24 atoms, 128 k-points, spin-polarised): 15 s on 16 vCPUs (AMD EPYC).", "PBEsol+U search for the lowest filling of the orbitals, 2 runs (24 atoms, 12 k-points, spin-polarised, light settings): 8 to 9 s each on 4 vCPUs (AMD EPYC).", "PBEsol+U relaxation (24 atoms, 72 k-points, spin-polarised, 6 steps): 16 s on 16 vCPUs (AMD EPYC).", "PBEsol+U single point with band energies, 2 runs (24 atoms, 128 k-points, spin-polarised): 21 s (bands at 37 k-points) and 24 s (bands at 80 k-points) on 16 vCPUs (AMD EPYC).", "PBEsol+U DFPT Γ-point phonons, permittivity and Born charges with their ground state (24 atoms, 75 k-points, further k-points of its own for the field's response, spin-polarised): 3.2 min on 16 vCPUs (AMD EPYC).", "Together these used 15 vCPU-hours."]}}